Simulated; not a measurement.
{"property": "migration barrier, by several methods", "host": "SiC", "host_structure": "3C", "defect": "interstitial H", "charge": 1, "unpaired_electrons": 0, "definition": "The highest point of the lowest path that was found on which the guest can travel without end in at least one direction, counted from the defect's lowest form (a form is a relaxed local minimum), at a fixed charge and spin. As for diffusion in equilibrium, the path needn't pass through that form, though a guest that starts there has to get out of it first. The guest may take a host atom's site while that atom stays beside it (within 3.3 Å for the lowest form, unless the path has a lower one, and about 4.7 Å on the way, or 0.3 Å more in the larger cell). It leaves out the energy to form the defect, and any trapping at others. That path is r²SCAN's, for travel in all three dimensions. A rough first look in r²SCAN tried the charges +1 and −1. This one was taken as the lowest of those over part of the gap. It needn't be the stable one at a given Fermi level.", "in_every_method": "The structures are r²SCAN's, in fixed supercells on the host's r²SCAN lattice, and the other methods' values are at those. A method shares the doubts of those that it builds on. There is no zero-point, thermal or spin–orbit term, and the two functionals have no added dispersion term. The values are for supercells with no spin polarisation, and a state with opposite moments on two parts of the defect can be lower. A charged cell has a uniform background, and no correction, which would nearly cancel in a barrier.", "check_against_measurements": "Only the two functionals were set against measurements of anything like this defect. The search can miss a lower form or path, which no later method would mend, and a measured barrier can include trapping or be along a harder direction.", "methods": [{"method": "r²SCAN", "program": "dft", "how": "Plane-wave PAW DFT, on the host's r²SCAN lattice, with the supercell fixed and all atoms free. Forms were relaxed from many starts and joined by climbing-image elastic bands, in r²SCAN at 420 eV, in 128 sites with one mean-value k-point. The search then went on from its low forms and hops in 250 sites with one mean-value k-point. In all it took 51 relaxations and 38 bands in r²SCAN. r²SCAN's barrier is from single points on the deciding structures, at 520 eV with 2×2×2 k-points. Those runs were made earlier, and aren't among the times below.", "known_error": "It missed 10 loosely measured barriers of interstitials, most in nitrides, by 0.43 eV on average (at worst 1.15 too low).", "barrier_eV": 0.55}, {"method": "HSE06", "program": "dft", "how": "r²SCAN's value, plus the change from r²SCAN to HSE06 in self-consistent single points, in 128 sites at 520 eV with one mean-value k-point.", "known_error": "With its own structures it did about as well as r²SCAN on those.", "barrier_eV": 0.58}, {"method": "RPA+ on r²SCAN's orbitals", "program": "dft", "how": "r²SCAN's value, plus the change from r²SCAN to exact exchange with random-phase correlation and a local short-range correction, evaluated once on r²SCAN's orbitals. That is for the whole cell of 128 sites at 500 eV, without the cores' correlation, at the one k-point (½, ½, 0).", "known_error": "It wasn't checked on this sort of defect, and was no nearer than r²SCAN to other guests' measured barriers. Another k-point moved its change by up to 0.24 eV in a test with a small gap, and by 0.03 or less in four others.", "barrier_eV": 0.6, "each_run_with_its_scf": ["25.9 minutes on 32 vCPUs, with 23 GiB", "19.0 minutes on 32 vCPUs, with 23 GiB"]}, {"method": "RPA+ on HSE06's orbitals", "program": "dft", "how": "HSE06's value, plus the change from HSE06 to exact exchange with random-phase correlation and a local short-range correction, evaluated once on HSE06's orbitals. That is for the whole cell of 128 sites at 500 eV, without the cores' correlation, at the one k-point (½, ½, 0).", "known_error": "It wasn't checked on this sort of defect, and was no nearer than r²SCAN to other guests' measured barriers. Other k-points moved its change by up to 0.05 eV in five hops in Si and Ge.", "barrier_eV": 0.6, "each_run_with_its_scf": ["29.1 minutes on 32 vCPUs, with 37 GiB", "24.5 minutes on 32 vCPUs, with 37 GiB"]}, {"method": "CCSD(T) embedded in RPA+", "program": "dft", "how": "The value in RPA+ on HSE06's orbitals, plus the change when coupled cluster with singles, doubles and perturbative triples replaces it for 48 electrons on and around 1 H, 6 C and 7 Si, in the same cell and at the same k-point. It keeps about 8 to 11 virtual natural orbitals for each occupied one, with an MP2 correction for more. The rest of the crystal stays in RPA+.", "known_error": "It wasn't checked on this sort of defect, and was no nearer than r²SCAN to other guests' measured barriers. A larger region or more virtual orbitals moved it by up to 0.03 eV in five simple closed-shell hops.", "barrier_eV": 0.6, "each_run_with_its_scf_and_rpa": ["49.7 minutes on 32 vCPUs, with 39 GiB", "62.9 minutes on 32 vCPUs, with 40 GiB"]}], "warnings_in_those_runs": {"correlation_precision": "With these settings, the correlated method runs partly below double precision."}, "structures": {"about": "r²SCAN's places in the smaller cell, in Å, of the atoms near the change, at the minimum and then at the saddle, where like atoms are paired by nearness. The saddle needn't lie beside the minimum, so the arrows needn't show a single hop, and an atom's periodic image may be nearer to the guest than the place that is shown. A star marks CCSD(T)'s region.", "unit_cell_ang": [[4.356, 0.0, 0.0], [0.0, 4.356, 0.0], [0.0, 0.0, 4.356]], "supercell_ang": [[0.0, 8.713, 8.713], [8.713, 0.0, 8.713], [8.713, 8.713, 0.0]], "atoms": ["H* 0.00 0.00 0.00 → 0.08 -0.34 0.33", "C* 0.36 0.77 -0.73 → 0.40 0.71 -0.67", "C* 0.45 -1.40 1.44 → 0.40 -1.35 1.38", "Si* 1.66 -0.38 0.42 → 1.71 -0.31 0.36", "Si* -0.71 -0.34 -1.90 → -0.68 -0.34 -1.85", "Si* -0.71 1.94 0.38 → -0.68 1.89 0.38", "Si* -0.65 -2.51 0.35 → -0.68 -2.53 0.33", "Si* -0.65 -0.31 2.55 → -0.68 -0.29 2.56", "C* -1.75 -1.40 -0.74 → -1.76 -1.42 -0.74", "C* -1.75 0.78 1.44 → -1.76 0.78 1.45", "Si* -2.84 -0.31 0.35 → -2.85 -0.32 0.36", "C* 2.63 -1.42 -0.74 → 2.65 -1.42 -0.75", "C* 2.63 0.78 1.46 → 2.65 0.79 1.47", "Si* 1.55 1.86 -1.83 → 1.53 1.85 -1.82", "C 0.43 -1.41 -2.92 → 0.43 -1.41 -2.91"]}, "run_times": ["r²SCAN single point, in the DFT code, 2 runs (129 atoms): 10 to 11 s each on 16 vCPUs (AMD EPYC).", "HSE06 single point, in the DFT code, 2 runs (129 atoms): 50 to 51 s each on 16 vCPUs (AMD EPYC).", "RPA+ single point on r²SCAN's orbitals, in the DFT code, 2 runs (129 atoms): 1,141 to 1,557 s each on 32 vCPUs (AMD EPYC).", "RPA+ single point on HSE06's orbitals, in the DFT code, 2 runs (129 atoms): 1,472 to 1,751 s each on 32 vCPUs (AMD EPYC).", "CCSD(T) within RPA+ single point on HSE06's orbitals, in the DFT code, 2 runs (129 atoms): 2,984 to 3,775 s each on 32 vCPUs (AMD EPYC)."]}